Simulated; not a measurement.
{"formula": "LiZnN", "space_group": "F-43m", "property": "electronic permittivity and Born charges", "method": {"name": "HSE06 perturbation theory, with the ions held, on the structure from r²SCAN", "program": "dft", "known_error": "In our tests of HSE06 on 19 crystals without moments, the electronic permittivity was typically 2% from the measured one, and at worst 35% too low."}, "notes": ["The indices and the reflectance, at normal incidence, hold well below the gap and above the vibrations, and the polarisability is by Clausius and Mossotti's relation.", "The structure's stability wasn't tested in HSE06."], "caution": "Some of these results are doubtful; see the notes after them.", "structure": {"cell": {"a": 4.863}, "sites": [["Li", "4a", 0, 0, 0], ["Zn", "4b", 0.5, 0.5, 0.5], ["N", "4c", 0.25, 0.25, 0.25]], "relaxed_in": "r²SCAN", "starting_structure": "a measured one from the Crystallography Open Database"}, "values": {"electronic_permittivity": 5.69, "refractive_index": 2.39, "principal_refractive_indices": [2.386, 2.386, 2.386], "birefringence": 0.0, "reflectance_below_the_gap": 0.168, "electronic_polarisability_Å3_per_formula_unit": 4.19, "electronic_permittivity_tensor": [[5.69, 0, 0], [0, 5.69, 0], [0, 0, 5.69]], "born_charges_e": [{"site": "Li", "mean": 0.89}, {"site": "Zn", "mean": 1.89}, {"site": "N", "mean": -2.78}]}, "ground_state": {"method": "r²SCAN", "program": "dft", "energy_above_hull_meV_per_atom": 0, "magnetic_order": "none"}, "notes_on_the_results": {"notes": ["Where the gap without exact exchange is narrow or closed, as it is here, HSE06's electronic permittivity can be far off.", "The remaining notes are on the crystal's structure and ground state.", "Learned potentials relaxed some other structures of this formula and put them higher, and DFT didn't calculate them, so one may still be lower.", "At its size, the gap in r²SCAN is typically 20 to 40% too narrow, by our tests, and can be under half the real one."]}, "run_times": {"this_property": ["HSE06 single point (3 atoms, 7×7×7 k-mesh): 6 s on 16 vCPUs (AMD EPYC).", "HSE06 DFPT permittivity and Born charges with their ground state (3 atoms, 7×7×7 k-mesh, 8×8×8 k-mesh for the field's response in a reduced basis, 12×12×12 k-mesh for the sum of the electric susceptibility, 4×4×4 k-mesh for the exact exchange in that response): 40 s on 16 vCPUs (AMD EPYC).", "Together these used 12 vCPU-minutes."]}}